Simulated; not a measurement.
{"material": "amorphous As₃₈Sb₂₃Te₃₉", "nominal_atomic_percent": {"As": 38.0, "Sb": 23.0, "Te": 39.0}, "how_its_cells_were_made": "A learned potential (a NEP) cooled 6 melts of about 100 atoms (starting temperature 1200 K) at 0.7 K/ps, under 0.3 GPa, and another, PET-MAD, annealed them. VASP, in r²SCAN+rVV10 without spin, then relaxed each glass's atoms and volume at 0 K. The melts were cooled under a load, which was chosen to bring six trial glasses near their measured densities. So fast a quench leaves more disorder than a real glass has, and the composition may really crystallise or unmix.", "cell": "Number 6 of 6. One cell's values scatter about the glass's.", "atoms_in_the_cell": {"As": 39, "Sb": 23, "Te": 40}, "structure": {"method": "A learned potential's quench, last relaxed in r²SCAN+rVV10 by our DFT code.", "cubic_cell_side_angstrom": 14.75, "positions_angstrom": {"As": [[1.94, 0.3, 5.65], [4.16, 0.47, 4.45], [1.03, 13.15, 9.16], [4.42, 9.65, 7.65], [4.51, 10.09, 10.77], [0.41, 12.86, 3.73], [12.35, 13.5, 7.45], [13.3, 1.32, 10.02], [14.48, 5.79, 10.53], [4.5, 4.2, 14.1], [7.98, 12.37, 0.9], [4.71, 10.19, 13.23], [2.59, 2.73, 13.5], [0.88, 8.91, 2.94], [6.05, 3.03, 12.48], [6.63, 8.86, 10.59], [12.15, 14.46, 11.52], [2.58, 11.69, 4.06], [7.89, 9.86, 7.44], [6.75, 9.03, 0.91], [7.81, 11.49, 13.34], [1.64, 9.67, 5.18], [0.42, 1.42, 11.61], [8.52, 10.26, 2.16], [6.23, 1.39, 14.32], [6.28, 8.09, 8.24], [2.42, 2.14, 7.26], [6.03, 11.32, 6.69], [7.36, 13.71, 12.42], [14.31, 0.11, 8.16], [8.2, 4.14, 13.01], [1.84, 14.19, 11.26], [1.13, 11.45, 0.52], [13.9, 2.28, 4.18], [12.4, 7.06, 11.1], [2.73, 10.29, 1.99], [8.08, 10.73, 9.77], [5.5, 2.95, 1.3], [7.73, 1.74, 9.32]], "Sb": [[14.56, 5.23, 2.23], [10.46, 9.41, 0.45], [10.19, 1.14, 2.79], [3.99, 8.32, 5.36], [12.12, 10.1, 5.26], [13.59, 10.9, 10.04], [2.32, 3.17, 10.87], [11.8, 6.19, 13.54], [4.9, 13.93, 13.51], [8.29, 5.53, 10.66], [4.87, 2.41, 6.17], [13.8, 1.54, 1.55], [14.6, 6.99, 8.13], [1.27, 4.12, 5.84], [1.23, 7.65, 11.79], [13.02, 3.64, 13.17], [12.12, 4.37, 5.06], [3.23, 2.13, 2.53], [8.21, 5.29, 1.67], [8.65, 14.1, 6.54], [8.75, 0.47, 14.4], [7.65, 5.9, 5.88], [9.28, 8.06, 4.83]], "Te": [[1.52, 13.91, 1.48], [9.76, 2.14, 12.28], [7.9, 14.57, 3.85], [5.35, 12.48, 10.2], [11.09, 12.83, 9.73], [4.55, 7.58, 13.65], [3.94, 6.58, 11.14], [2.46, 6.34, 2.2], [11.97, 0.79, 5.07], [8.04, 3.76, 4.09], [11.83, 3.52, 0.99], [6.15, 7.02, 2.5], [13.6, 4.01, 7.48], [14.09, 13.02, 12.46], [14.09, 11.62, 6.72], [11.78, 9.24, 8.39], [10.75, 4.45, 9.94], [2.21, 10.92, 12.99], [0.86, 4.69, 13.97], [6.55, 4.05, 8.95], [12.01, 14.15, 1.4], [13.82, 7.38, 0.48], [13.29, 9.31, 12.37], [6.07, 0.33, 7.74], [13.65, 6.71, 4.5], [9.84, 8.77, 10.3], [3.89, 4.58, 3.89], [9.73, 1.81, 7.57], [10.24, 12.0, 4.79], [10.47, 6.69, 2.65], [10.21, 6.34, 6.95], [8.39, 7.86, 13.98], [10.41, 11.68, 13.39], [4.02, 0.95, 10.49], [2.5, 6.09, 7.53], [5.84, 10.27, 4.28], [5.4, 12.82, 1.36], [1.27, 9.25, 9.41], [13.68, 10.81, 2.74], [2.95, 13.2, 7.3]]}}, "density": {"method": "The volume that VASP's r²SCAN+rVV10 gave after the learned potential's quench.", "known_error": "It was about 4% under the measured density in 32 chalcogenide glasses and films.", "g_per_cm3": 5.6}, "thermal_conductivity": {"method": "Calculated by the harmonic theory of Allen and Feldman, in r²SCAN+rVV10 without spin, by our plane-wave PAW DFT code. That relaxed the cell's atoms again at its volume, to 0.003 eV/Å, and found its force constants by perturbation theory, at 300 eV and Γ. They were interpolated to 4×4×4 wavevectors, with the long-ranged forces of the Born charges. A mode's diffusivity sums its couplings to the others by the heat flux, and we gave that sum's delta function a Gaussian's standard deviation of 0.31 meV, which is four spacings of the lower half of the modes. The modes have Bose–Einstein statistics, and the structure is frozen at every temperature. Anharmonicity, the long free paths of sound waves, any electrons' heat and a film's interfaces are left out.", "known_error": "It usually reads low, and it failed its check on changes. For about 35 chalcogenide glasses and films at room temperature, it gave a median of about 0.75 of the measured value, and 0.6 to 1.15 for eight in ten. Most bulk selenides read about 0.7, as did Ge₂Sb₂Te₅, the best-measured film, while one laboratory's films and two Te-rich glasses mostly read high. It followed the changes among bulk Ge–Ga–Se glasses, but among like tellurides it did worse than assuming none. Other temperatures are unchecked, and many such glasses soften or crystallise below 600 K.", "at_300_k_w_per_m_k": 0.126, "along_x_y_and_z_at_300_k_w_per_m_k": [0.121, 0.125, 0.132], "by_temperature_w_per_m_k": {"100 K": 0.118, "150 K": 0.123, "200 K": 0.125, "250 K": 0.125, "300 K": 0.126, "400 K": 0.126, "500 K": 0.127, "600 K": 0.127}}, "dielectric_response": {"method": "Perturbation theory in r²SCAN+rVV10 by our DFT code, on one shifted k-point, with the ions' part from the harmonic modes at Γ. One soft mode can dominate that part in a cell.", "known_error": "These weren't checked against measurements, and defect levels in a quenched cell's gap can inflate them. In 99 chalcogenide cells the electronic constant was a median 6% above that of a method in VASP, and the static one 9%. In this cell, the program warned that the k-points may be too few for this response.", "electronic_dielectric_constant": 17.8, "static_dielectric_constant": 31.5, "mean_born_charges_e": {"As": 0.34, "Sb": 2.21, "Te": -1.6}}, "run_times": ["r²SCAN+rVV10 relaxation, perturbation theory with a field and Allen–Feldman sums in our DFT code (102 atoms): 3,081 s on 16 vCPUs (AMD EPYC)."]}